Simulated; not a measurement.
{"fragment": "NbI5", "formula": "NbI5", "covered_by": "N(CH3)2*, 5 in the cell, or 3.3 a nm²", "face": "NbSi₂(10-12)", "about": "Part of a network of reactions for the thermal atomic layer deposition of NbSi2 on itself. The slab was cut from the crystal at rev-vdW-DF2's lattice (a = 4.810, c = 6.607 Å), and is 7.6 Å thick, with its lowest 52% of atoms held and Si outermost. In rev-vdW-DF2 it had the lowest surface energy, by only 1 to 3%, of 24 endings of 6 low-index faces that aren't polar, each in its smallest cell, at chemical potentials midway between those of the film's equilibria with its two neighbouring solids. In rev-vdW-DF2's tests of this slab with Cl, CO and an adatom, a finer k-mesh than the energies' moved an energy of adsorption by up to 0.006 eV (0.5%), a wider cell (where the site was the same) by 0.01 eV (1.0%), and more held layers by 0.03 eV (2.5%), where the percentages are of those energies' mean size.", "method": "Plane-wave PAW DFT in our DFT code. rev-vdW-DF2 made the structures and vibrations, from starts that learned potentials proposed, and r²SCAN+rVV10, optB88-vdW and RPBE are single points on those structures. optB88-vdW is close kin to rev-vdW-DF2, so their agreement shows little. RPBE has no dispersion, so it binds large fragments too weakly, to the slab and to each other. A star marks what is adsorbed. Energies are electronic, with no zero-point energy unless they say so. PET-MAD ran with D3 dispersion. The slab is Nb27Si60, with its lowest 45 atoms held, in a cell of 1.53 nm² by 25 Å, with a dipole correction. Its k-mesh is 2×2 shifted for structures and 3×3 shifted for energies, which are extrapolated from a Gaussian smearing of 0.2 eV. Each energy had a search for lower electronic states. rev-vdW-DF2's also tested for a magnet, and the other methods have spin only where it found one. In a bond or a structure the slab's atoms are marked (s) and the layer's (l), and z is from the slab's highest atom under the layer alone. Atoms count as bonded within 1.22 times the sum of their covalent radii plus 0.1 Å, and hollows of different stacking aren't told apart. Wavenumbers are with the slab held still, so by the reduced mass the stretch of a bond to one of its atoms is too low, by up to about half where that atom is much the lighter. The layer is held still too, so the stretch of a heavy atom's bond to one of its light atoms can be several times too low. The layer's copies are spectators, and whatever the equation names is added to them. Every structure has that same count, which stay whole on the slab but are arranged anew, and its energy is taken against the layer alone, as its own search arranged it, which needn't be the lowest way. What is added can squeeze the spectators into the rest of a small cell, which can cost more than on a wide face at this coverage. Only a metal atom that is added, bare or in a complex, may bond to spectators, and not if one of its ligands is their like. Any other bond to one counts as another species, and so as another step. Whether such a layer would form, or last at a process's temperature, isn't tested here.", "the_layer_alone_in_rev-vdW-DF2": {"copies_by_their_bonds": {"N to 1 Nb and 1 Si": 3, "N to 1 Si": 2}}, "known_errors": ["Against 9 binding energies of H, O and small molecules on Ru, Rh and Ir, derived from measurements, the mean absolute error was 0.33 eV (29% of the mean size) in rev-vdW-DF2, 0.49 (43%) in r²SCAN+rVV10, 0.33 (29%) in optB88-vdW and 0.29 (25%) in RPBE. In rev-vdW-DF2, all of them were too strong. RPBE's error is mostly that of NH₃ and two alkanes, which it binds too weakly or not at all. In rev-vdW-DF2, 7 differences between them of over 0.2 eV (0.61 on average) were 25% off, and 100% had the right sign. So rev-vdW-DF2 missed our pass mark (0.2 eV and 25%, with differences under 50% off and 85% right in sign). Trends between faces are barely tested. No measured case had a halogen, a precursor or a large ligand, or was on Mo or a compound.", "In all 26 whole reactions that were checked against tabulated enthalpies (of metal halides, carbonyls and RuO₄), all four methods put the way from the gaseous precursor to the film too far uphill, by a mean 1.6 to 1.9 eV a molecule (47% to 57% of the mean size). Their spread doesn't show this error, and how it's shared among the steps is unknown.", "That check is of clean faces. Among spectators only two values were checked, water's binding among O on Ru and CO's barrier to burning among O on Rh (with 0.44 of a layer, against the measured 0.5), and the mean absolute error was 0.18 eV (20% of the mean size) in rev-vdW-DF2, 0.33 (37%) in r²SCAN+rVV10, 0.18 (21%) in optB88-vdW and 0.27 (30%) in RPBE. These are too few for a pass.", "A lower arrangement may exist. A fragment that is no step's reactant has seldom had such a start.", "Of 161 random states and tops on covered faces, a search twice as long from another seed found one lower by over 0.1 eV for 29 (18%), by 1.12 eV at most, and only a higher one for 25. It found one for 1 of the 2 that had none.", "In 14 random cases with no spin in the narrower cells, VASP's r²SCAN+rVV10 gave the saddles' heights over their two ends within 0.008 eV of this program's on average (1.0% of their mean size), and 0.04 eV at worst."], "search": "The learned potential PET-MAD relaxed 56 starts, and then 48 changes to the lowest. The starts brought the free molecule down onto the layer or into a hole in it, or took its poses from the clean face, so a lower form may lie behind a barrier. Some were set aside, as one of the slab's atoms left its site (5 starts); it broke up (2 starts). Another learned potential relaxed the lowest again. DFT relaxed 2 of the proposed structures.", "reaction": "NbI5(g) → NbI5*", "its_energy_eV": {"covered": {"rev-vdW-DF2": -2.67, "r²SCAN+rVV10": -2.89, "optB88-vdW": -2.58, "RPBE": 0.82, "range": "3.71 eV, 166% of their mean size (0.31 eV without RPBE)", "signs": "differ, but only by RPBE's"}, "clean": {"rev-vdW-DF2": -3.54, "r²SCAN+rVV10": -3.62, "optB88-vdW": -3.32, "RPBE": -1.53}}, "rise_from_the_clean_face_eV": {"rev-vdW-DF2": 0.87, "r²SCAN+rVV10": 0.73, "optB88-vdW": 0.74, "RPBE": 2.35, "range": "1.62 eV, 138% of their mean size (0.14 eV without RPBE)", "signs": "agree"}, "entrance": "PET-MAD pressed the molecule through the layer onto the slab and lifted it off in several ways, and DFT relaxed only the highest point of the lowest one or two, with the height of its centre held and springs that keep its bonds from stretching far, which can raise it. A point whose layer then moved by over 0.8 Å is passed over, so the easiest way in may be lower. It lay 4.0 Å from the slab, and at -0.49 eV against the free molecule in rev-vdW-DF2. So no clear barrier over the gas was seen, but the potential may hide one further in. The layer moved by up to 0.3 Å in that relaxation, so a point further in may lie higher.", "in_rev-vdW-DF2": {"bonded": "Nb to 1 Nb and 3 Si; I to 1 Nb and 1 Si (×2); I to 1 Si", "bonded_on_the_clean_face": "Nb to 2 Nb and 4 Si; I to 1 Nb and 1 Si; I to 1 Nb; I to 1 Si (×2)", "bonds_to_the_slab_Å": {"Nb1–Si(s)": [2.66, 2.7, 2.82], "Nb1–Nb(s)": [3.38], "I2–Nb(s)": [2.91], "I2–Si(s)": [3.01], "I4–Si(s)": [2.85], "I6–Si(s)": [2.9], "I6–Nb(s)": [2.92]}, "own_bonds_Å": {"Nb1–I2": 3.02, "Nb1–I3": 2.89, "Nb1–I4": 2.85, "Nb1–I5": 2.96, "Nb1–I6": 2.89}, "bader_charge_e": -0.76, "bader_charges_e": {"Nb1": 1.18, "I2": -0.35, "I3": -0.42, "I4": -0.37, "I5": -0.49, "I6": -0.32}, "work_function_eV": {"the_layer_alone": 3.5, "with_it": 4.66}, "wavenumbers_cm-1": "35 51 57 61 64 66 72 82 89 89 94 101 109 121 129 156 184 210", "to_the_nearest_spectators_Å": ["I6–H(l) 2.61", "I2–H(l) 2.72", "I3–H(l) 2.73"], "structure_Å": "Nb1 0.00 0.00 1.32; I2 2.89 0.85 1.16; I3 -2.45 -0.71 2.67; I4 0.01 2.49 2.71; I5 1.15 -0.70 3.95; I6 0.08 -2.89 1.34; Nb(s) 0.72 0.96 -1.84; Si(s) -1.64 -0.22 -0.77; Si(s) 1.32 -1.23 -0.69; Si(s) -0.67 2.37 -0.06; Nb(s) 3.77 -0.24 -1.39; Si(s) 4.65 2.28 -0.83; Nb(s) 0.51 -3.83 -1.39; H(l) -0.29 -5.47 1.40; H(l) 3.10 -1.85 1.34; H(l) -2.89 -3.15 1.54"}, "doubts": ["Some of these results are doubtful; see the notes after them."], "notes_on_the_results": {"doubts": ["In rev-vdW-DF2 3 of 6 starts of NbI5* on the clean face didn't stay as they were. The lowest of those became NbI3* + 2 I*, 0.77 eV below the given state, which may be short-lived.", "On PET-MAD 36 of 112 starts of NbI5* on the clean face broke up, so it may split as it lands. Its state is only the lowest that stayed whole."]}, "run_times": ["a search for a fragment's layers with the learned potential PET-MAD (195 atoms): 8,173 s on 16 vCPUs (AMD EPYC).", "anneals by molecular dynamics, and relaxations with a learned potential, and not DFT (132 atoms): 112 s on one shared H100.", "relaxations with a learned potential, and not DFT, 2 runs (132 to 138 atoms): 1 to 3 s each on one shared H100.", "rev-vdW-DF2 relaxation of a slab in our DFT code, 7 runs (132 to 138 atoms): 189 to 373 s each on 16 vCPUs (AMD EPYC, Intel Xeon).", "rev-vdW-DF2 single point on a slab in our DFT code, with a search for lower electronic states, 5 runs (132 to 138 atoms): 56 to 527 s each on 16 vCPUs (AMD EPYC, Intel Xeon).", "a search for a fragment's poses with the learned potential PET-MAD (93 atoms): 840 s on 16 vCPUs (AMD EPYC).", "a search for a fragment's poses among spectators with the learned potential PET-MAD (138 atoms): 1,665 s on 16 vCPUs (AMD EPYC).", "r²SCAN+rVV10 single point on a slab in our DFT code, with a search for lower electronic states, 3 runs (132 to 138 atoms): 257 to 714 s each on 16 vCPUs (AMD EPYC, Intel Xeon).", "optB88-vdW single point on a slab in our DFT code, with a search for lower electronic states, 3 runs (132 to 138 atoms): 85 to 257 s each on 16 vCPUs (AMD EPYC, Intel Xeon).", "RPBE single point on a slab in our DFT code, with a search for lower electronic states, 3 runs (132 to 138 atoms): 36 to 64 s each on 16 vCPUs (AMD EPYC).", "rev-vdW-DF2 force constants of an adsorbate by finite differences in our DFT code (138 atoms): 1,330 s on 16 vCPUs (Intel Xeon).", "rev-vdW-DF2 relaxation with a molecule's height held in our DFT code, with the learned potential PET-MAD choosing the steps, 2 runs (138 atoms): 633 to 1,231 s each on 16 vCPUs (Intel Xeon).", "rev-vdW-DF2 single point on a slab in our DFT code, with a search for lower electronic states (138 atoms): 168 s on 32 vCPUs (AMD EPYC).", "r²SCAN+rVV10 single point on a slab in our DFT code, with a search for lower electronic states (138 atoms): 439 s on 32 vCPUs (Intel Xeon).", "optB88-vdW single point on a slab in our DFT code, with a search for lower electronic states (138 atoms): 222 s on 32 vCPUs (AMD EPYC).", "RPBE single point on a slab in our DFT code, with a search for lower electronic states (138 atoms): 112 s on 32 vCPUs (AMD EPYC)."]}